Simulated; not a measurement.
{"reaction": "SnF2(OH)2 → SnF2(OH) + OH", "what": "Loss of OH from difluorodihydroxotin as a radical, in the gas", "ligands": {"OH": "hydroxo"}, "about": "Each species is calculated as one uncharged molecule in vacuum, in its lowest form found, whatever its form in a real solid, liquid or vapour. Molecules are chosen to fill series, and some have never been made.", "series": ["Loss of OH from MF2(OH)2 as a radical, in the gas", "Loss of X from SnF2X2 as a radical, in the gas", "Loss of OH from Sn(OH)2Z2 as a radical, in the gas", "Loss of OH from Sn(OH)ₙF₄₋ₙ as a radical, in the gas"], "method": {"program": "The DFT code, in Gaussian basis sets, with all electrons and scalar relativity (X2C).", "structures": "Shapes, conformers and spins were searched with the learned potential OrbMol-v2. The lowest few of each spin were then relaxed in PBE0-D3(BJ), which also gave the harmonic vibrations. That used x2c-TZVPPall on C and H, and the energies' basis on other atoms.", "energies": "Single points on those structures, each with a search for lower electronic states, in x2c-TZVPPall (quadruple zeta from K on) with added diffuse functions, and with no counterpoise correction. Open shells are unrestricted, and so is a singlet where that lowers it. Each species has the spin that is lowest in ωB97M-V, which is the main method. ωB97M(2) is a double hybrid.", "CCSD(T)": "On restricted Hartree–Fock orbitals, in x2c-TZVPPall, plus MP2's change on going to x2c-QZVPPall with added diffuse functions. Hf to Hg instead have cc-pwCVTZ-PP and cc-pwCVQZ-PP, with core potentials. The valence is correlated, with any shells just under it, and the rest is frozen. It isn't extrapolated to a complete basis.", "thermal_terms": "An ideal gas at 1 bar, of rigid rotors with PBE0-D3(BJ)'s unscaled harmonic vibrations. The entropy of modes under about 100 cm⁻¹ is damped by Grimme's formula. Only one conformer counts, so entropies and free energies of floppy molecules are rough. All the methods share these terms, and the spin–orbit shift.", "charges_and_bond_orders": "Intrinsic charges and spin populations come from the DFT code's own form of intrinsic atomic orbitals, and bond orders are Wiberg–Mayer indices in similar orbitals.", "spin_orbit_coupling": "Its shift is that of self-consistent two-component PBE0, in a triple-zeta basis with spin–orbit core potentials on heavy atoms. A light degenerate radical has its first-order lowering instead, and a free F, Cl or Br atom has its hydride's shift plus that lowering (an atom's from the DFT code's built-in PBE atom)."}, "check_against_measurements": "This reaction counts as unchecked, as the check had too few cases like it. On 36 measured main-group bond enthalpies (nearly all to H, halogens or alkyls, and none of them to Ga or In), ωB97M-V is off by a mean of 10 kJ/mol (3.1%), and passes the marks that were set beforehand.", "check_of_the_search": "Of 139 random reactions that were searched again, with 2.5 times the effort and other random starts, 0 of 263 species and 2 of 32 saddles came out over 4 kJ/mol lower. The largest fall in a barrier was 41 kJ/mol (13%). The reaction enthalpies moved by a mean of 0.1 kJ/mol (0.04%). That leaves out 1 whose repeat hadn't ended.", "products_less_reactants": {"enthalpy_at_298_K_kJ_per_mol": {"ωB97M-V": 360.2, "PBE0-D3(BJ)": 347.5, "r²SCAN-D4": 344.8, "ωB97M(2)": 368.9, "CCSD(T)": 370.5}, "agreement": "The 5 values agree on its sign. They span 26 kJ/mol, or 7% of ωB97M-V's.", "its_parts_kJ_per_mol": {"ωB97M-V electronic energy": 371.4, "spin–orbit shift": -1.0, "PBE0-D3(BJ) zero-point energy": -14.2, "heating to 298 K": 4.0}, "PBE0-D3(BJ)_entropy_at_298_K_J_per_mol_K": 157, "ωB97M-V_Gibbs_energy_at_1_bar_kJ_per_mol": {"298 K": 313, "500 K": 281, "700 K": 250}, "D3(BJ)_dispersion's_part_of_PBE0's_value_kJ_per_mol": 3.1}, "the_broken_bond_in_PBE0-D3(BJ)": {"ligand": "OH", "distances_Å": {"Sn–O": 1.924}, "bond_order": 0.81, "relaxed_force_constant_N_per_m": 378, "ligand's_intrinsic_charge_e": -0.43, "ligand's_Bader_charge_e": -0.58, "electronic_energy_to_part_the_unrelaxed_fragments_kJ_per_mol": 366, "their_relaxation_afterwards_kJ_per_mol": {"the rest": -9, "the ligand": 0}}, "ceilings_on_the_rate": {"method": "A rough ceiling, as no path was searched: the equilibrium constant, times the rate at which the two products would rejoin if every collision of hard spheres 5 Å across did so, and at most kT/h. A barrier to rejoining, a change of spin or the need to line up makes the real rate lower, perhaps by powers of ten. It's the forward rate alone, in the high-pressure limit, so a small molecule at a reactor's pressure can be far slower, and a surface far faster. The rates aren't checked against measurements, and an error of 10 kJ/mol changes one 8-fold at 300 °C. The methods share their entropies, whose error can be tenfold too, and isn't in the spread.", "200 °C": {"log10_of_the_rate_per_s": {"ωB97M-V": -21.5, "PBE0-D3(BJ)": -20.1, "r²SCAN-D4": -19.8, "ωB97M(2)": -22.5, "CCSD(T)": -22.7}, "spread_across_methods_in_powers_of_ten": 2.8, "in_ωB97M-V": {"set_by": "the products' parting", "ΔH_kJ_per_mol": 360, "log10_of_the_prefactor_of_exp(−ΔH/RT)_per_s": 18.2}}, "300 °C": {"log10_of_the_rate_per_s": {"ωB97M-V": -14.6, "PBE0-D3(BJ)": -13.5, "r²SCAN-D4": -13.2, "ωB97M(2)": -15.4, "CCSD(T)": -15.6}, "spread_across_methods_in_powers_of_ten": 2.3, "in_ωB97M-V": {"set_by": "the products' parting", "ΔH_kJ_per_mol": 359, "log10_of_the_prefactor_of_exp(−ΔH/RT)_per_s": 18.1}}, "400 °C": {"log10_of_the_rate_per_s": {"ωB97M-V": -9.8, "PBE0-D3(BJ)": -8.8, "r²SCAN-D4": -8.6, "ωB97M(2)": -10.5, "CCSD(T)": -10.6}, "spread_across_methods_in_powers_of_ten": 2.0, "in_ωB97M-V": {"set_by": "the products' parting", "ΔH_kJ_per_mol": 359, "log10_of_the_prefactor_of_exp(−ΔH/RT)_per_s": 18.0}}}, "species": [{"species": "SnF2(OH)2", "name": "difluorodihydroxotin", "formula": "H2F2O2Sn", "spin": "singlet", "starts_relaxed": {"by the learned potential": 32, "by DFT, until clearly higher": 4}, "in_PBE0-D3(BJ)": {"bonds_to_the_centre": [{"ligand": "F", "count": 2, "distances_Å": {"Sn–F": 1.901}, "bond_order": 0.61, "relaxed_force_constant_N_per_m": 396, "ligand's_intrinsic_charge_e": -0.59}, {"ligand": "OH", "count": 2, "distances_Å": {"Sn–O": 1.924}, "bond_order": 0.81, "relaxed_force_constant_N_per_m": 378, "ligand's_intrinsic_charge_e": -0.43}], "angles_degrees": {"F–Sn–F": [105], "F–Sn–O": [108, 112], "O–Sn–O": [111]}, "centre's_charge_e": {"intrinsic": 2.05, "Bader": 2.59}, "dipole_moment_D": 0.47, "highest_filled_level_eV": -10.07, "orbital_gap_eV": 7.48, "zero_point_energy_kJ_per_mol": 79.7, "entropy_at_298_K_J_per_mol_K": 369, "strongest_harmonic_infrared_bands_[cm⁻¹,km/mol]": [[183, 127], [646, 101], [684, 106], [905, 98], [3888, 215]], "atoms_Å": "Sn 0.000 0.000 0.000; F -0.554 1.640 0.784; F 1.729 -0.325 0.717; O -1.269 -1.359 0.496; H -1.779 -1.120 1.274; O 0.158 0.122 -1.914; H 1.041 0.372 -2.199"}}, {"species": "SnF2(OH)", "name": "difluoro(hydroxo)tin", "formula": "HF2OSn", "spin": "doublet", "⟨S²⟩_in_ωB97M-V": 0.756, "starts_relaxed": {"by the learned potential": 24, "by DFT, until clearly higher": 3}, "in_PBE0-D3(BJ)": {"bonds_to_the_centre": [{"ligand": "F", "count": 1, "distances_Å": {"Sn–F": 1.913}, "bond_order": 0.66, "relaxed_force_constant_N_per_m": 363, "ligand's_intrinsic_charge_e": -0.58}, {"ligand": "F", "count": 1, "distances_Å": {"Sn–F": 1.923}, "bond_order": 0.64, "relaxed_force_constant_N_per_m": 349, "ligand's_intrinsic_charge_e": -0.59}, {"ligand": "OH", "count": 1, "distances_Å": {"Sn–O": 1.961}, "bond_order": 0.86, "relaxed_force_constant_N_per_m": 299, "ligand's_intrinsic_charge_e": -0.41}], "angles_degrees": {"F–Sn–F": [105], "F–Sn–O": [104, 107]}, "centre's_charge_e": {"intrinsic": 1.58, "Bader": 1.97}, "centre's_intrinsic_spin_population": 0.64, "dipole_moment_D": 3.47, "highest_filled_level_eV": -8.08, "orbital_gap_eV": 3.12, "zero_point_energy_kJ_per_mol": 42.9, "entropy_at_298_K_J_per_mol_K": 342, "strongest_harmonic_infrared_bands_[cm⁻¹,km/mol]": [[206, 60], [606, 104], [619, 99], [842, 66], [3868, 107]], "atoms_Å": "Sn 0.000 0.000 0.000; F -0.285 -1.095 -1.542; F 0.557 1.705 -0.693; O -1.793 0.245 0.756; H -1.851 1.007 1.340"}}, {"species": "OH", "name": "hydroxyl radical", "formula": "HO", "smiles": "[OH]", "spin": "doublet", "⟨S²⟩_in_ωB97M-V": 0.753}], "run_times": ["search over shapes, conformers and spins, with the learned potential OrbMol-v2, 3 runs (2 to 7 atoms): 14 to 34 s each on 4 vCPUs (AMD EPYC, Intel Xeon).", "PBE0-D3(BJ) relaxations and vibrations, in the DFT code, 3 runs (2 to 7 atoms): 5 to 278 s each on 4 vCPUs (AMD EPYC).", "single points in four functionals, with PBE0's charges and bond orders, in the DFT code, 3 runs (2 to 7 atoms): 8 to 60 s each on 4 vCPUs (AMD EPYC).", "PBE0 single points without and with spin–orbit coupling, in the DFT code, 3 runs (2 to 7 atoms): 4 to 21 s each on 4 vCPUs (AMD EPYC).", "CCSD(T) in a triple-zeta basis, and MP2 in a quadruple-zeta one, in the DFT code, 2 runs (5 to 7 atoms): 38 to 44 s each on 8 vCPUs (AMD EPYC).", "CCSD(T) in a triple-zeta basis, and MP2 in a quadruple-zeta one, in the DFT code (2 atoms): 3 s on 4 vCPUs (AMD EPYC).", "PBE0-D3(BJ) single points of the two unrelaxed fragments, in the DFT code (5 atoms): 6 s on 4 vCPUs (AMD EPYC)."]}